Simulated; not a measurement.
{"formula": "Y3RhIr2", "space_group": "Cmmm", "property": "Bader charges", "method": {"name": "r²SCAN, with Bader's analysis of the density", "program": "our DFT code", "known_error": "In our tests on over 100 crystals, our DFT code's and VASP's mean charges of an element differed by 0.01 e in the median, and by about 0.3 e at most, in perchlorates, where our DFT code's match a calculation with all the electrons."}, "notes": ["A Bader charge is not an oxidation state: in a salt it's usually smaller, and in an alloy it also counts how the atoms share the space.", "Our own script averages the atoms' charges, and gives any maximum of the density on a bond between two like atoms of a non-metal or metalloid to those atoms.", "Electrons between the atoms, as in an electride, count as an atom's unless the density has a maximum there.", "The values leave out spin–orbit coupling."], "caution": "The crystal's structure or ground state is in some doubt; see the notes after the results.", "structure": {"cell": {"a": 4.821, "b": 14.467, "c": 3.431}, "sites": [["Y", "2a", 0, 0, 0], ["Y", "4i", 0, 0.3327, 0], ["Rh", "2c", 0.5, 0, 0.5], ["Ir", "4j", 0, 0.1659, 0.5]], "relaxed_in": "r²SCAN", "starting_structure": "a calculated one from the Alexandria database"}, "values": {"mean_charges_e": {"Y": 1.67, "Rh": -1.42, "Ir": -1.79}, "mean_basin_volumes_Å3": {"Y": 13.9, "Rh": 24.3, "Ir": 26.8}}, "ground_state": {"method": "r²SCAN", "program": "our DFT code", "energy_above_hull_meV_per_atom": 8, "magnetic_order": "antiferromagnetic", "kind_of_order_is_decided_in_this_method": false}, "notes_on_the_results": {"notes": ["The remaining notes are on the crystal's structure and ground state.", "The magnetic order is undecided, since the lowest states are too close to rank with confidence. Only some starts reach its moments, and DFT often gives such a metal moments that the real one lacks, so this one's may not be real.", "In its magnetic order, a distortion strains the crystal by up to 0.3%, which is averaged out in the structure that is given."]}, "run_times": {"this_property": ["Our DFT code, r²SCAN single point with Bader charges (12 atoms, 384 k-points, spin-polarised): 60 s on 16 vCPUs (AMD EPYC)."]}}